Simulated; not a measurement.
{"formula": "Sr3Pd4As4", "space_group": "Pmmm", "property": "Bader charges", "method": {"name": "r²SCAN, with Bader's analysis of the density", "program": "our DFT code", "known_error": "In our tests on over 100 crystals, our DFT code's and VASP's mean charges of an element differed by 0.01 e in the median, and by about 0.3 e at most, in perchlorates, where our DFT code's match a calculation with all the electrons."}, "notes": ["Sites are numbered by element in the order of the structure's list, and are given only where an element's atoms differ by 0.05 e or more.", "A Bader charge is not an oxidation state: in a salt it's usually smaller, and in an alloy it also counts how the atoms share the space.", "Our own script averages the atoms' charges, and gives any maximum of the density on a bond between two like atoms of a non-metal or metalloid to those atoms.", "Electrons between the atoms, as in an electride, count as an atom's unless the density has a maximum there."], "values": {"mean_charges_e": {"Sr": 1.43, "Pd": -0.46, "As": -0.62}, "charges_of_unlike_sites_e": {"Pd1": -0.28, "Pd2": -0.29, "Pd3": -0.64, "As1": -0.49, "As2": -0.74}, "mean_basin_volumes_Å3": {"Sr": 18.4, "Pd": 22.2, "As": 23.6}}, "structure": {"cell": {"a": 4.318, "b": 4.348, "c": 12.697}, "sites": [["Sr", "1a", 0, 0, 0], ["Sr", "2r", 0, 0.5, 0.2988], ["Pd", "1c", 0, 0, 0.5], ["Pd", "1h", 0.5, 0.5, 0.5], ["Pd", "2s", 0.5, 0, 0.1903], ["As", "2s", 0.5, 0, 0.3859], ["As", "2t", 0.5, 0.5, 0.1008]], "relaxed_in": "r²SCAN", "starting_structure": "a calculated one from the Open Quantum Materials Database"}, "ground_state": {"method": "r²SCAN", "program": "our DFT code", "energy_above_hull_meV_per_atom": 0, "magnetic_order": "none"}, "run_times": {"this_property": ["Our DFT code, r²SCAN single point with Bader charges (11 atoms, 378 k-points): 56 s on 4 vCPUs (AMD EPYC)."]}}